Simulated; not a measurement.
{"material": "amorphous SiO₂/largely crystalline HfO₂ with an oxide layer of Ce, at 3.6×10¹⁴ cations/cm²", "family": "thinner and thicker dipole layers between amorphous silica and largely crystalline hafnia", "design": {"dopant": "Ce", "codopant": null, "share": 50, "cations": 4}, "added_cations_1e14_per_cm2": {"Ce": 3.63}, "method": "Learned potentials made this structure. NEP89 quenched the two films, and PET-MAD relaxed them, and then, with every mass set to 25 u, melted the middle of the stack at 5000 K, held it at 3200 K for 4.5 ps, cooled it to 1400 K in 9 ps and then to 100 K, and relaxed it. r²SCAN at 500 eV (PAW, Γ point, dipole correction) then relaxed it for up to 12 steps, towards 0.12 eV/Å. Atoms tagged 0 stayed where the potentials put them, and those tagged 2 moved as one body. The undoped stacks' and crystalline oxides' values were calculated beforehand in the DFT code, with the same PAW files. A threshold shift is the vacuum step of a blank, which is the same stack with a layer of HfO₂, less this stack's. The blank's layer has as many cations as this one. What HSE06 adds to the blank is taken from a blank with eight. No cell was tested for whether bonds still join the silica to the hafnia.", "check_against_measurements": "At this dose the method failed its check. With La, Al and Y, mean shifts from the blank were 0.165 V off, where predicting no shift gives 0.166, though the three came out in the measured order. From the stack with no layer, which wasn't the check's zero, they were 0.05 V off. The measured values were interpolated or scaled from other doses, and the other elements and quantities are unchecked at this one. No measured shift was compared for Ce.", "limits": "There is no silicon channel, gate metal or fixed charge, and the layer was put at the interface by hand. The potentials have no explicit long-range electrostatics. PET-MAD's energies favour large dipoles more than r²SCAN's do, so it probably exaggerates differences between layers. The slab's free faces can set its gap. The melt's height is fixed by an assumed volume for each oxide, which the added thickness mostly repeats.", "note": "This is one small glass. Its step scatters from glass to glass by 0.6 to 1.2 V, depending on the layer, so only the mean of many is a prediction. A state's shares are as the DFT code divides it among the atoms, and another division would give other shares.", "zero_of_the_shifts": "The blank only adds HfO₂ to HfO₂, which should shift nothing, yet its vacuum step lies 0.21 ± 0.05 V from that of the stack with no layer, for an unknown cause. So the zero of these shifts is unsure by about that much, and those from the blank were mostly more negative than the measured ones.", "threshold_shift_of_all_cells_V": {"mean": -0.343, "standard_error": 0.061, "cells": 125, "mean_from_the_stack_with_no_layer": -0.133}, "r2SCAN": {"vacuum_step_hafnia_less_silica_eV": -1.201, "slab_gap_eV": 1.418, "highest_filled_state_shares": {"Si": 0.0, "O": 0.95, "Hf": 0.04, "Ce": 0.0}, "lowest_empty_state_shares": {"Si": 0.0, "O": 0.03, "Hf": 0.0, "Ce": 0.96}, "threshold_shift_V": -0.031, "largest_force_left_eV_per_angstrom": 0.083, "dopants": {"Ce": {"effective_coordination_number": 4.65, "oxygen_bond_angstrom": 2.22, "share_of_its_oxygens_on_Si": 0.06, "share_of_its_oxygens_on_Hf": 1.0}}, "Si_O_Si_bridges": 43, "oxygens_on_one_Si": 10, "O_O_bonds": 0}, "structure_from_the_learned_potentials": {"cell_angstrom": [10.5, 10.5, 28.0], "elements": "Si Si O O Si O Si O Si Si O O O O O O Si O O Si O O Si O O O O O Si O O O O Si O O Si Si O O Si O Si Si O O Si Si O O O O O O Si O O O O O O O Si O O Si O Si Si O O Si O O O Hf Hf O Hf Hf O Hf Hf O O O O O O Hf O O O O O O O O O Hf Hf O O O Hf Hf O O O Hf O O O O Hf O Hf O O Hf Hf O Hf Hf Hf Hf O O O O O Hf O Hf O O O O O Hf O O O Hf Ce O O Ce O O O Ce Ce O O O", "tags": "101011110001111000100001101100000001100111100011101010011100011000010001112212221112122122111221222121121112122221211122121121211122221121211122111111111111", "positions_angstrom": [[10.451, 5.006, 10.827], [3.743, 7.962, 6.151], [0.295, 7.542, 13.027], [6.683, 7.696, 8.046], [9.848, 8.647, 12.33], [1.35, 7.984, 9.401], [5.79, 9.913, 11.513], [2.676, 5.586, 9.084], [7.82, 4.75, 7.204], [2.595, 2.684, 7.48], [5.491, 1.182, 6.317], [10.124, 10.21, 12.723], [3.251, 0.474, 15.237], [6.273, 8.655, 14.612], [6.481, 9.69, 10.034], [7.615, 5.301, 8.722], [2.109, 6.927, 8.46], [10.08, 1.79, 8.316], [3.638, 6.424, 11.542], [6.416, 6.373, 8.93], [4.412, 10.348, 8.279], [3.906, 3.559, 7.799], [4.159, 0.345, 6.743], [1.105, 9.404, 14.918], [5.6, 6.326, 13.178], [9.396, 4.462, 7.04], [3.215, 8.428, 14.297], [4.784, 0.576, 10.915], [6.806, 7.455, 6.434], [1.114, 6.364, 7.328], [6.284, 1.548, 8.814], [2.072, 2.208, 8.916], [2.573, 7.153, 5.298], [4.028, 4.717, 8.92], [5.128, 5.672, 8.267], [10.387, 3.582, 10.05], [10.232, 7.751, 9.455], [6.64, 1.864, 7.248], [7.368, 5.939, 6.178], [1.479, 5.038, 11.375], [0.797, 0.847, 12.432], [10.114, 6.163, 9.722], [7.423, 9.381, 13.774], [9.496, 8.738, 6.506], [3.752, 9.564, 5.851], [1.523, 3.654, 6.807], [2.531, 9.929, 14.269], [0.558, 2.201, 9.555], [4.061, 4.142, 10.445], [0.493, 5.216, 5.111], [6.144, 6.647, 10.503], [6.892, 3.44, 6.971], [2.197, 0.047, 12.804], [9.544, 8.254, 8.067], [1.056, 6.641, 5.736], [9.689, 8.583, 10.724], [5.063, 8.558, 11.984], [0.683, 1.233, 10.863], [3.296, 7.754, 7.715], [2.926, 1.389, 6.59], [8.011, 1.134, 6.851], [5.487, 3.13, 14.287], [3.072, 4.88, 11.575], [10.473, 7.84, 5.554], [5.292, 7.533, 5.818], [9.605, 1.288, 6.822], [10.063, 10.273, 6.441], [5.447, 0.326, 9.416], [0.107, 3.94, 6.103], [7.954, 8.522, 5.964], [10.096, 2.412, 5.714], [5.151, 6.941, 11.754], [2.14, 3.37, 15.958], [8.309, 9.942, 14.982], [1.961, 4.061, 21.072], [8.68, 0.56, 22.454], [6.536, 0.61, 18.625], [4.679, 7.566, 20.879], [3.434, 0.562, 22.464], [6.095, 2.312, 21.354], [1.111, 0.616, 17.178], [9.184, 5.942, 13.872], [0.135, 7.553, 18.442], [9.931, 4.064, 20.868], [3.315, 2.502, 18.244], [9.93, 0.563, 20.872], [4.73, 2.316, 22.83], [9.68, 7.383, 15.36], [4.68, 0.566, 20.876], [0.847, 5.812, 21.354], [5.371, 0.857, 17.09], [3.23, 5.992, 15.051], [0.614, 2.448, 19.207], [9.928, 7.563, 20.869], [1.96, 7.564, 21.074], [0.71, 9.307, 19.31], [9.978, 2.315, 22.828], [7.538, 9.313, 22.878], [7.537, 5.808, 22.883], [3.335, 0.682, 17.227], [6.094, 9.312, 21.356], [5.009, 4.209, 16.506], [7.453, 6.037, 15.165], [2.287, 2.312, 22.889], [1.344, 7.164, 14.972], [10.328, 0.575, 18.752], [3.284, 5.189, 18.414], [2.288, 9.313, 22.888], [9.554, 9.264, 17.393], [3.432, 7.562, 22.466], [7.209, 0.562, 21.062], [4.68, 4.07, 20.878], [1.96, 0.562, 21.076], [8.859, 4.004, 14.44], [0.847, 2.312, 21.357], [5.966, 2.388, 19.311], [3.717, 4.026, 14.871], [5.425, 7.33, 16.697], [9.979, 9.308, 22.828], [8.683, 7.559, 22.455], [1.827, 3.862, 18.058], [7.536, 2.31, 22.877], [10.087, 10.381, 15.8], [4.833, 7.267, 14.769], [0.846, 9.312, 21.357], [0.162, 3.269, 15.062], [7.21, 4.062, 21.064], [9.554, 1.768, 15.762], [8.45, 1.038, 18.355], [3.264, 4.1, 12.959], [7.206, 7.56, 21.07], [3.432, 4.062, 22.465], [9.978, 5.81, 22.825], [8.683, 4.06, 22.453], [0.643, 5.658, 19.185], [8.86, 6.624, 18.087], [4.729, 5.813, 22.84], [3.47, 9.389, 18.058], [2.286, 5.813, 22.885], [5.033, 4.088, 18.536], [9.395, 5.23, 12.018], [5.814, 5.827, 19.21], [4.731, 9.315, 22.834], [6.092, 5.81, 21.361], [7.827, 7.676, 16.443], [1.396, 7.302, 16.951], [0.64, 2.062, 13.482], [4.382, 7.588, 18.585], [10.445, 4.05, 17.095], [6.126, 9.231, 19.185], [7.334, 3.95, 17.662], [6.983, 3.496, 15.536], [9.089, 4.412, 18.699], [6.789, 10.406, 12.693], [0.54, 5.329, 14.529], [8.342, 8.261, 12.956]]}, "structure_after_r2SCAN": {"cell_angstrom": [10.5, 10.5, 28.0], "elements": "Si Si O O Si O Si O Si Si O O O O O O Si O O Si O O Si O O O O O Si O O O O Si O O Si Si O O Si O Si Si O O Si Si O O O O O O Si O O O O O O O Si O O Si O Si Si O O Si O O O Hf Hf O Hf Hf O Hf Hf O O O O O O Hf O O O O O O O O O Hf Hf O O O Hf Hf O O O Hf O O O O Hf O Hf O O Hf Hf O Hf Hf Hf Hf O O O O O Hf O Hf O O O O O Hf O O O Hf Ce O O Ce O O O Ce Ce O O O", "tags": "101011110001111000100001101100000001100111100011101010011100011000010001112212221112122122111221222121121112122221211122121121211122221121211122111111111111", "positions_angstrom": [[10.478, 5.007, 10.796], [3.743, 7.962, 6.151], [0.384, 7.542, 13.002], [6.683, 7.696, 8.046], [9.924, 8.642, 12.314], [1.357, 7.99, 9.398], [5.845, 9.897, 11.498], [2.678, 5.587, 9.082], [7.82, 4.75, 7.204], [2.595, 2.684, 7.48], [5.491, 1.182, 6.317], [10.218, 10.197, 12.705], [3.369, 0.494, 15.195], [6.399, 8.652, 14.614], [6.5, 9.675, 10.006], [7.615, 5.301, 8.722], [2.109, 6.927, 8.46], [10.08, 1.79, 8.316], [3.668, 6.427, 11.556], [6.416, 6.373, 8.93], [4.412, 10.348, 8.279], [3.906, 3.559, 7.799], [4.159, 0.345, 6.743], [1.218, 9.429, 14.887], [5.65, 6.315, 13.184], [9.396, 4.462, 7.04], [3.329, 8.462, 14.269], [4.824, 0.558, 10.926], [6.806, 7.455, 6.434], [1.114, 6.364, 7.328], [6.284, 1.548, 8.814], [2.072, 2.208, 8.916], [2.573, 7.153, 5.298], [4.028, 4.717, 8.92], [5.128, 5.672, 8.267], [10.396, 3.57, 10.054], [10.242, 7.744, 9.441], [6.64, 1.864, 7.248], [7.368, 5.939, 6.178], [1.5, 5.037, 11.356], [0.881, 0.837, 12.403], [10.141, 6.152, 9.685], [7.524, 9.402, 13.76], [9.496, 8.738, 6.506], [3.752, 9.564, 5.851], [1.523, 3.654, 6.807], [2.636, 9.956, 14.229], [0.563, 2.194, 9.55], [4.07, 4.143, 10.442], [0.493, 5.216, 5.111], [6.166, 6.637, 10.506], [6.892, 3.44, 6.971], [2.292, 0.052, 12.76], [9.544, 8.254, 8.067], [1.056, 6.641, 5.736], [9.704, 8.562, 10.72], [5.121, 8.547, 11.999], [0.71, 1.217, 10.843], [3.296, 7.754, 7.715], [2.926, 1.389, 6.59], [8.011, 1.134, 6.851], [5.596, 3.196, 14.243], [3.089, 4.887, 11.569], [10.473, 7.84, 5.554], [5.292, 7.533, 5.818], [9.605, 1.288, 6.822], [10.063, 10.273, 6.441], [5.456, 0.318, 9.415], [0.107, 3.94, 6.103], [7.954, 8.522, 5.964], [10.096, 2.412, 5.714], [5.186, 6.931, 11.76], [2.267, 3.367, 15.928], [8.415, 10.007, 14.942], [2.096, 4.088, 21.037], [8.816, 0.587, 22.419], [6.656, 0.636, 18.596], [4.814, 7.592, 20.843], [3.569, 0.589, 22.428], [6.23, 2.338, 21.318], [1.246, 0.602, 17.155], [9.299, 5.946, 13.845], [0.243, 7.595, 18.407], [10.067, 4.091, 20.833], [3.446, 2.536, 18.213], [10.066, 0.59, 20.836], [4.865, 2.342, 22.795], [9.783, 7.408, 15.331], [4.815, 0.592, 20.841], [0.983, 5.839, 21.318], [5.494, 0.885, 17.067], [3.334, 6.022, 15.055], [0.736, 2.479, 19.164], [10.064, 7.59, 20.834], [2.095, 7.591, 21.038], [0.837, 9.331, 19.275], [10.113, 2.341, 22.793], [7.673, 9.34, 22.842], [7.672, 5.835, 22.848], [3.449, 0.705, 17.186], [6.23, 9.339, 21.32], [5.139, 4.258, 16.466], [7.571, 6.012, 15.136], [2.422, 2.339, 22.854], [1.461, 7.184, 14.949], [10.459, 0.602, 18.726], [3.415, 5.22, 18.382], [2.424, 9.34, 22.853], [9.667, 9.232, 17.356], [3.568, 7.589, 22.43], [7.345, 0.589, 21.027], [4.815, 4.096, 20.843], [2.095, 0.589, 21.04], [8.996, 4.0, 14.395], [0.982, 2.338, 21.322], [6.121, 2.425, 19.272], [3.822, 4.057, 14.845], [5.558, 7.345, 16.676], [10.114, 9.335, 22.793], [8.819, 7.585, 22.42], [1.954, 3.895, 18.032], [7.672, 2.336, 22.842], [10.2, 10.392, 15.78], [4.923, 7.301, 14.76], [0.981, 9.338, 21.322], [0.296, 3.278, 15.024], [7.345, 4.089, 21.028], [9.726, 1.789, 15.768], [8.574, 1.013, 18.295], [3.272, 4.12, 12.962], [7.342, 7.587, 21.035], [3.568, 4.089, 22.429], [10.114, 5.836, 22.79], [8.818, 4.086, 22.418], [0.766, 5.676, 19.138], [8.972, 6.634, 18.067], [4.865, 5.84, 22.805], [3.598, 9.415, 17.998], [2.422, 5.84, 22.849], [5.159, 4.101, 18.497], [9.43, 5.263, 11.988], [5.95, 5.849, 19.168], [4.867, 9.341, 22.799], [6.228, 5.836, 21.326], [7.939, 7.68, 16.416], [1.5, 7.327, 16.919], [0.743, 2.052, 13.453], [4.53, 7.604, 18.574], [10.571, 4.08, 17.062], [6.243, 9.241, 19.14], [7.475, 3.975, 17.624], [7.101, 3.545, 15.484], [9.221, 4.445, 18.664], [6.867, 10.392, 12.66], [0.656, 5.355, 14.512], [8.431, 8.261, 12.967]]}, "run_times": ["melt and quench of 2 cells with the learned potential PET-MAD, 64 runs (156 atoms): 2,606 to 5,207 s each on 4 vCPUs (AMD EPYC, Intel Xeon).", "r²SCAN relaxation, 128 runs (156 atoms): 310 to 4,120 s each on 16 vCPUs (AMD EPYC, Intel Xeon).", "HSE06 single point, 4 runs (156 atoms): 414 to 1,351 s each on 16 vCPUs (AMD EPYC)."]}